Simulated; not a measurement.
{"formula": "YRh2Ge2", "space_group": "I4/mmm", "property": "surface energy and work function", "of": {"face": "(1 0 3)", "termination": "Rh, with Ge at 0.31 Å beneath it as cut"}, "method": {"name": "r²SCAN on a slab", "program": "dft", "known_error": "In our r²SCAN tests, work functions were 0.2 eV too low on average and up to 0.7 (37 faces of 16 crystals), and five elements' mean surface energies within 21% of measurement; compounds' are untested."}, "notes": ["The surface stress is rough: in our test on one face of a metal, it went from 0.8 to 1.9 N/m with the mesh and the thickness.", "The slab is bare and stoichiometric. A learned potential (PET-OMat) chose its cut and starting positions, from which r²SCAN relaxed it. A reconstruction may have been missed, and no other thickness was tried."], "structure": {"cell": {"a": 4.109, "c": 10.304}, "sites": [["Y", "2a", 0, 0, 0], ["Rh", "4d", 0, 0.5, 0.25], ["Ge", "4e", 0, 0, 0.3779]], "relaxed_in": "r²SCAN", "starting_structure": "a measured one from the Crystallography Open Database", "slab": {"atoms": 30, "thickness_A": 15.8, "surface_cell": {"a": 4.11, "b": 8.29, "gamma": 104.3}}}, "values": {"surface_energy_J_per_m2": 1.33, "work_function_eV": 4.33, "tensile_surface_stress_averaged_over_directions_N_per_m": 0.0, "outer_atoms_move_out_from_slab_middle_A": {"Rh": -0.37}}, "ground_state": {"method": "r²SCAN", "program": "dft", "energy_above_hull_meV_per_atom": 0, "magnetic_order": "none"}, "notes_on_the_results": {"notes": ["The cut breaks 18.2 Y–Rh (3.29 Å), 12.1 Y–Ge (3.17 Å), 6.1 Rh–Ge (2.44 Å), 6.1 Rh–Rh (2.91 Å) and 3.0 Ge–Ge (2.52 Å) bonds per nm², for the two new faces together."]}, "run_times": {"this_property": ["The learned potential PET-OMat, first guess at the structure, which DFT may not use (5 atoms): 10 s on 4 vCPUs (AMD EPYC).", "The learned potential PET-OMat, screening and relaxations of candidate slabs, 3 runs (at most 112 atoms): from 29 s (1 face) to 2.4 min (13 faces) on 16 vCPUs (AMD EPYC), summing to 3.7 min.", "r²SCAN relaxation in a fixed cell, 5 runs (cell with vacuum): from 16 s (15 atoms, 81 k-points, 5 steps) to 68 s (40 atoms, 36 k-points, 6 steps) on 16 vCPUs (AMD EPYC), summing to 3.8 min.", "r²SCAN single point, 4 runs: from 32 s (5 atoms, 2,548 k-points) to 68 s (5 atoms, 2,450 k-points) on 4 vCPUs (AMD EPYC), summing to 3.2 min.", "r²SCAN single point, 6 runs: from 24 s (10 atoms, 1,190 k-points) to 70 s (30 atoms, 98 k-points, cell with vacuum) on 16 vCPUs (AMD EPYC), summing to 5.1 min.", "Together these used 3.6 vCPU-hours.", "These runs were for 5 cuts of its faces together."]}}